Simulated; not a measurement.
{"formula": "Mo2CoNi", "space_group": "Pmm2", "property": "magnetic ground state among collinear orders", "method": {"name": "r²SCAN", "program": "dft", "known_error": "On metals of V to Ni other than oxides and halides in our tests, it told rightly whether a magnet has a net moment or is an antiferromagnet in 82 of 96, made strong magnets' net moments 14% too large on average, and gave moments to 13 of 22 that have no magnetic order. Its competing phases and elements may have used any of our builds. Put on one zero, their energies agreed within 0.13 meV per atom in nine of ten, but about one magnetic run in fifty ended in another state."}, "notes": ["The moments are spins alone, and a site's is that within a sphere whose radius is about 0.4 of its atom's shortest bond.", "r²SCAN puts the magnetic metals Cr, Fe and Co too low in energy beside many of their compounds, so one that has been made can seem unstable, most of all where that element is among its competing phases.", "Plain r²SCAN's moments in the antiferromagnetic metals that we tested were about right where the measured ones are large, but 1 to 2 μB too high where those are about 2 μB or less. Plain r²SCAN also gives moments, small or large, to many metals that have no magnetic order."], "caution": "Some of these results are doubtful; see the notes after them.", "structure": {"cell": {"a": 2.636, "b": 4.266, "c": 4.593}, "sites": [["Mo", "1a", 0, 0, 0], ["Mo", "1b", 0, 0.5, 0.3594], ["Co", "1c", 0.5, 0, 0.5126], ["Ni", "1d", 0.5, 0.5, 0.8438]], "relaxed_in": "r²SCAN", "starting_structure": "a calculated one from the Alexandria database"}, "values": {"magnetic_order": "antiferromagnetic", "kind_of_order_is_decided_in_this_method": true, "net_moment_μB_per_formula_unit": 0.0, "site_moments_μB": {"Co": [1.28, -1.28], "Ni": [0.07, -0.07]}, "list_of_orders": [{"order": "the ground state's order (spins opposed in all of the Co–Co pairs at 2.62 Å, none at 4.23 Å and all at 4.60 Å)", "energy_meV_per_magnetic_atom": -67}, {"order": "spins opposed in all of the Co–Co pairs at 2.62 Å, none at 4.23 Å and half at 4.60 Å", "energy_meV_per_magnetic_atom": -63}, {"order": "spins opposed in all of the Co–Co pairs at 2.62 Å, none at 4.23 Å and none at 4.60 Å", "energy_meV_per_magnetic_atom": -58}, {"order": "spins opposed in none of the Co–Co pairs at 2.62 Å, all at 4.23 Å and none at 4.60 Å (1.0 μB on Co)", "energy_meV_per_magnetic_atom": -28}, {"order": "no moments", "energy_meV_per_magnetic_atom": 0}]}, "ground_state": {"method": "r²SCAN", "program": "dft", "energy_above_hull_meV_per_atom": 98}, "notes_on_the_results": {"notes": ["By their coarse meshes of k-points, the list's energies can be several meV off.", "Spins are opposed in all of the Co–Co pairs at 2.64 Å. The spins form alternating (101) layers, 2.3 Å apart.", "This is the lowest state found from 11 collinear starts. The list's distances and energies, per Co, are from rougher runs with fewer k-points, on the structure relaxed from parallel spins. With the two compared states relaxed and with the full k-points, this state lies 76 meV per Co below the state without moments. The list leaves out further states, from −19.0 up."]}}